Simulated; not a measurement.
{"formula": "Na2PdH4", "space_group": "I4/mmm", "property": "Seebeck coefficient against doping and temperature", "of": {"carriers": "holes"}, "method": {"name": "Boltzmann equation at a constant relaxation time, on HSE06's bands with spin–orbit coupling", "program": "The DFT code and BoltzTraP2 26.3.1", "known_error": "In our only tests with gaps over 1 eV in r²SCAN, on three oxides and TiCoSb, whose gaps reach 2.2 eV, it fell short of all 14 measured coefficients, typically by a third. Our tests had bands that were fitted to HSE06's levels at fewer k-points."}, "notes": ["Each mass is that of one parabolic band with as many holes and the same conductivity or Seebeck coefficient.", "The values without an axis are for grains of all orientations side by side.", "While one sign of carrier conducts, the coefficient depends on how the relaxation time changes with energy, and not on its length. The second set of values has scattering in proportion to the density of states, which in doped crystals missed measurements by more, nearly always falling short, and sometimes had the wrong sign.", "Doping only moves the Fermi level in the static crystal's bands, which is crude at 10²¹ per cm³. Phonon drag and polarons are left out, and whether the crystal can be so doped or so heated isn't calculated.", "The remaining notes are on the crystal's structure and ground state.", "The gap in r²SCAN is typically 20 to 30% too narrow, by our tests."], "caution": "Some of these results are doubtful; see the notes after them.", "structure": {"cell": {"a": 5.274, "c": 6.511}, "sites": [["Na", "4d", 0, 0.5, 0.25], ["Pd", "2a", 0, 0, 0], ["H", "8h", 0.22, 0.22, 0]], "relaxed_in": "r²SCAN", "starting_structure": "a calculated one from the Materials Project"}, "values": {"net_doping_per_cm3": [1e+18, 1e+19, 1e+20, 1e+21], "seebeck_coefficient_microvolt_per_K": {"300 K": [682, 484, 288, 124], "600 K": [781, 583, 386, 198], "900 K": [833, 634, 436, 242]}, "seebeck_coefficient_with_scattering_by_density_of_states_microvolt_per_K": {"300 K": [630, 432, 236, 56], "600 K": [714, 515, 318, 131], "900 K": [775, 577, 379, 189]}, "seebeck_coefficient_by_axis_microvolt_per_K": {"a": {"300 K": [716, 518, 322, 156], "600 K": [824, 626, 428, 239], "900 K": [888, 690, 492, 298]}, "c": {"300 K": [676, 478, 283, 117], "600 K": [771, 573, 376, 188], "900 K": [815, 616, 418, 223]}}, "conductivity_over_relaxation_time_1e18_per_ohm_m_s": {"300 K": [0.014, 0.14, 1.4, 12], "600 K": [0.011, 0.11, 1.0, 9.6], "900 K": [0.0082, 0.082, 0.81, 7.7]}, "conductivity_over_relaxation_time_by_axis_1e18_per_ohm_m_s": {"a": {"300 K": [0.0029, 0.029, 0.3, 3.3], "600 K": [0.003, 0.03, 0.31, 3.1], "900 K": [0.003, 0.03, 0.3, 3.0]}, "c": {"300 K": [0.036, 0.36, 3.5, 30], "600 K": [0.026, 0.26, 2.5, 23], "900 K": [0.019, 0.19, 1.8, 17]}}, "fermi_level_below_the_valence_band_top_eV": {"300 K": [-0.14, -0.08, -0.02, 0.07], "600 K": [-0.35, -0.23, -0.11, 0.02], "900 K": [-0.58, -0.4, -0.22, -0.04]}, "conductivity_mass_in_electron_masses": {"300 K": [2.0, 2.0, 2.1, 2.3], "600 K": [2.7, 2.7, 2.7, 2.9], "900 K": [3.4, 3.4, 3.5, 3.7]}, "seebeck_mass_in_electron_masses": {"300 K": [4.3, 4.3, 4.3, 4.7], "600 K": [4.6, 4.6, 4.7, 4.7], "900 K": [4.6, 4.6, 4.6, 4.6]}, "highest_power_factor_over_relaxation_time_1e10_W_per_m_K2_s": {"300 K": 19, "600 K": 38, "900 K": 45}, "doping_at_that_power_factor_per_cm3": {"300 K": 1e+21, "600 K": 1e+21, "900 K": 1e+21}, "seebeck_coefficient_at_that_power_factor_microvolt_per_K": {"300 K": 124, "600 K": 198, "900 K": 242}, "gap_of_these_bands_eV": 3.43}, "ground_state": {"method": "r²SCAN", "program": "dft", "energy_above_hull_meV_per_atom": 0, "magnetic_order": "none"}, "notes_on_the_results": {"notes": ["HSE06's levels were calculated at every k-point. A rough fit to them, from r²SCAN's bands, served only to choose the first of those k-points.", "The bands have a gap of 3.43 eV, against a gap of 2.50 eV in r²SCAN with spin–orbit coupling.", "Within 0.3 eV of their top, the valence bands have maxima at the zone-boundary point k = (0, 0, 1) (one valley), at a point near k = (0.21, 0.21, 0) (4 valleys, 0.10 eV lower) and at a point near k = (0.36, 0, 0.01) (4 valleys, 0.22 eV lower). Here k is in the reciprocal axes of the conventional cell. Valleys with a barrier of under 15 meV between them count as one. Where two bands cross, the interpolation can make the crossing look like a valley.", "The sums count the calculated bands' states within 1.2 eV of the band edges, with BoltzTraP2's limit on the Fermi function's argument (fd._FD_XMAX) set to 60. For the second set, our script finds the mean squared velocity at each energy in bins of 0.005 meV, on up to eight randomly shifted k-meshes.", "BoltzTraP2 interpolated the bands from 165 k-points that symmetry leaves distinct, and misses further points near the edges by about 1 meV. As a check, the sums were repeated with those further points in the interpolation, with other random shifts. That changes the given tables of Seebeck coefficients and conductivities by 1% or less, with a coefficient's size taken as at least 86 μV/K and at most 500.", "The highest power factor is sought among the dopings of 10¹⁷ to 10²¹ per cm³ that give the coefficient the carriers' own sign, and leave the Fermi level within 0.5 eV of the gap. At 300, 600 and 900 K it is still rising at one of those limits."]}, "run_times": {"this_property": ["r²SCAN+SOC single point with band energies, 3 runs (7 atoms, 5×5×5 k-mesh): from 8 s (bands at 50 k-points) to 10 s (bands at 92 k-points) on 16 vCPUs (Intel Xeon), summing to 27 s.", "r²SCAN+SOC single point with band energies, 3 runs (7 atoms, 5×5×5 k-mesh): from 11 s (bands at 12 k-points) to 15 s (bands at 30 k-points) on 4 vCPUs (Intel Xeon), summing to 39 s.", "Gaussian-process model of a hybrid's correction to the bands, 4 runs: 1 to 2 s each on 4 vCPUs (AMD EPYC), summing to 5 s.", "HSE06+SOC single point with band energies, 3 runs (7 atoms, 75 k-points, light settings): from 33 s (bands at 20 k-points) to 41 s (bands at 28 k-points) on 16 vCPUs (Intel Xeon), summing to 1.9 min.", "HSE06+SOC single point with band energies (7 atoms, 75 k-points, bands at 238 k-points, light settings): 7.3 min on 16 vCPUs (Intel Xeon).", "BoltzTraP2, band interpolation and Boltzmann transport, 2 runs (7 atoms, 4 bands): 10 s (165 irreducible k-points) and 12 s (197 irreducible k-points) on 4 vCPUs (AMD EPYC).", "BoltzTraP2, band interpolation and search for valleys (7 atoms, 4 bands, 165 irreducible k-points): 4 s on 4 vCPUs (AMD EPYC).", "Together these used 2.7 vCPU-hours."]}}